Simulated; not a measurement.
{"series": "Permittivity and gap: perovskite ATiO₃ with 1 Mg for Ti and 2 La for A in 8 formula units, in the lowest arrangement found, stress-free", "what_changes": "A", "about": "These values are gathered from the members' own records, and the series may have further members that aren't given here. A pair of members is compared in the methods that have both. The methods disagree on it if two put it in opposite orders, each by more than any stated margin, and it's otherwise too close to tell if one is within that margin. Signs are counted likewise. A percentage is null where the mean size is within the margin. Agreement between methods doesn't show that they're right.", "quantities": [{"quantity": "1000 over the mean static permittivity", "methods_and_checks": [{"for": ["Ba"], "about": "DFT in VASP at 0 K, in small ordered cells, from structures that the learned potential PET-MAD proposed. Each functional has its own relaxations. A ferroelectric cell's permittivity is that of one frozen domain. So a dopant or strain that makes it more polar can lower it here, and yet raise it at room temperature, by bringing the Curie point nearer. No such permittivity has a check against measurements. Of the checks against measurements that bear on such cells, r²SCAN+rVV10 passed 2 and missed 3, as the members' records say. It missed the check of changes with doping and alloying. A doped cell is one arrangement in one shape of cell, either of which can decide the sign of a change."}, {"for": ["Ca"], "about": "DFT in VASP at 0 K, in small ordered cells, from structures that the learned potential PET-MAD proposed. Each functional has its own relaxations. A ferroelectric cell's permittivity is that of one frozen domain. So a dopant or strain that makes it more polar can lower it here, and yet raise it at room temperature, by bringing the Curie point nearer. No such permittivity has a check against measurements. Of the checks against measurements that bear on such cells, r²SCAN+rVV10 passed 2 and missed 3, as the members' records say. It missed the check of changes with doping and alloying. A doped cell is one arrangement in one shape of cell, either of which can decide the sign of a change. Undoped CaTiO₃'s permittivity in r²SCAN+rVV10 is about 290 to 590 along its axes, against a measured 170 at room temperature (quoted by Železný and others)."}, {"for": ["Sr"], "about": "DFT in VASP at 0 K, in small ordered cells, from structures that the learned potential PET-MAD proposed. Each functional has its own relaxations. A ferroelectric cell's permittivity is that of one frozen domain. So a dopant or strain that makes it more polar can lower it here, and yet raise it at room temperature, by bringing the Curie point nearer. No such permittivity has a check against measurements. Of the checks against measurements that bear on such cells, r²SCAN+rVV10 passed 2 and missed 3, as the members' records say. It missed the check of changes with doping and alloying. A doped cell is one arrangement in one shape of cell, either of which can decide the sign of a change. Undoped SrTiO₃ is slightly ferroelectric here in r²SCAN+rVV10 and PBEsol, but not in the LDA, so a change that undoes this can raise its permittivity. The real crystal isn't polar even when cold, because of its ions' quantum motion, which is left out here."}], "agreement": {"margin": 0.3, "all methods": {"on_each_pair's_order": {"agree": 2, "disagree": 1}}, "PBEsol against r²SCAN+rVV10": {"on_each_pair's_order": {"agree": 2, "disagree": 1}, "mean_difference": -0.333, "mean_absolute_difference_as_percent_of_the_mean_size": 23.5}}}, {"quantity": "the permittivity between fields of ±1 MV/cm along the most polarisable axis", "methods_and_checks": ["DFT in VASP at 0 K, in small ordered cells, from structures that the learned potential PET-MAD proposed. Each functional has its own relaxations. Of the checks against measurements that bear on such cells, r²SCAN+rVV10 passed none and missed 1, as the members' records say. A doped cell is one arrangement in one shape of cell, either of which can decide the sign of a change."], "agreement": {"margin": 5.0, "all methods": {"on_each_pair's_order": {"agree": 2, "disagree": 0, "too_close_to_tell": 1}}, "PBEsol against r²SCAN+rVV10": {"on_each_pair's_order": {"agree": 2, "disagree": 0, "too_close_to_tell": 1}, "mean_difference": 15.0, "mean_absolute_difference_as_percent_of_the_mean_size": 9.7}}}, {"quantity": "the gap, in eV", "methods_and_checks": ["DFT in VASP at 0 K, in small ordered cells, from structures that the learned potential PET-MAD proposed. Each functional has its own relaxations, but for the hybrids and any G₀W₀, which are on the r²SCAN+rVV10 structures. Of the checks against measurements that bear on such cells, HSE06 passed 1 and missed none, as the members' records say. A doped cell is one arrangement in one shape of cell, either of which can decide the sign of a change."], "agreement": {"margin": 0.02, "all methods": {"on_each_pair's_order": {"agree": 2, "disagree": 0, "too_close_to_tell": 1}}, "PBEsol against r²SCAN+rVV10": {"on_each_pair's_order": {"agree": 3, "disagree": 0}, "mean_difference": -0.347, "mean_absolute_difference_as_percent_of_the_mean_size": 13.3}, "HSE06 against r²SCAN+rVV10": {"on_each_pair's_order": {"agree": 3, "disagree": 0}, "mean_difference": 1.13, "mean_absolute_difference_as_percent_of_the_mean_size": 43.5}, "dielectric-dependent hybrid against r²SCAN+rVV10": {"on_each_pair's_order": {"agree": 3, "disagree": 0}, "mean_difference": 1.15, "mean_absolute_difference_as_percent_of_the_mean_size": 44.2}}}]}